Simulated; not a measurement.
{"formula": "CrPdP", "space_group": "P-62m", "property": "magnetic moments under pressure", "method": {"name": "r²SCAN, from cells of slightly less and more volume with the shape and atoms relaxed, at 0 K", "program": "dft", "known_error": "In our tests of r²SCAN on three strongly magnetic metals, the net moment's fall with pressure was within 12% of the measured one in two of them, but three times too small in YFe₂, and in 29 crystals whose d ln m/d ln V was 1 or more, another meta-GGA found no magnetic order in half, and typically differed by a factor of two in the rest."}, "notes": ["r²SCAN can give V, Cr or Mn moments that are too large, or that the real metal lacks, and may then make it far too soft. In one test, on ten metals in which a third or more of the atoms were of those elements and had at least 1 μB, three bulk moduli were 24 to 43% below the measured ones, and the rest within 18%.", "The remaining notes are on the crystal's structure and ground state.", "r²SCAN can give a metal moments that are too large, or that the real one lacks, and can choose the wrong order.", "r²SCAN's large moments on Cr made several metals' volumes over 5% too large in our tests."], "values": {"log_moment_slope_with_log_volume": 0.72, "hydrostatic_bulk_modulus_GPa": 150}, "structure": {"cell": {"a": 6.41, "c": 3.589}, "sites": [["Cr", "3f", 0.3949, 0, 0], ["Pd", "3g", 0.7326, 0, 0.5], ["P", "1a", 0, 0, 0], ["P", "2d", "1/3", "2/3", 0.5]], "relaxed_in": "r²SCAN", "starting_structure": "a calculated one from the Materials Project"}, "ground_state": {"method": "r²SCAN", "program": "dft", "energy_above_hull_meV_per_atom": 0, "magnetic_order": "ferromagnetic"}, "notes_on_the_results": {"notes": ["With 2% less and more volume (steps of 0.02 in ln V), and the shape and atoms relaxed, in the same magnetic order, the pressure changes by +3.15 and −2.84 GPa, which is a bulk modulus of 150 GPa. Each 1% of volume changes a by 0.28% and c by 0.43%.", "The integral of the spin density's size, which is 1.33 μB per atom, changes by −1.44% when squeezed and by +1.45% when stretched, so d ln m/d ln V is 0.72. The net moment changes by −0.011 and +0.012 μB per formula unit."]}, "run_times": {"this_property": ["r²SCAN relaxation in a fixed cell, 5 runs (9 atoms, 896 k-points, spin-polarised): from 17 s (1 step) to 33 s (4 steps) on 16 vCPUs (AMD EPYC), summing to 2.0 min."]}}